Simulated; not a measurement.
{"formula": "Ag5Au", "space_group": "Cmmm", "property": "orbital make-up of the electronic states", "method": {"name": "r²SCAN, with Löwdin's projections of the states", "program": "our DFT code", "known_error": "In our tests on 61 crystals, our DFT code and VASP agreed within 0.05 eV on a centre and 1 point on a share nine times in ten, but another choice of orbitals often changes a share by 10 to 60% of itself, and typically moves a centre by 0.1 eV, or by 0.3 for an early metal's d and 0.7 for a metal's p."}, "notes": ["Our DFT code projects the states on free atoms' orbitals, made orthogonal by Löwdin's method, and our own script averages over energy, so counts and shares are approximate.", "A shell's centre is the mean energy of the middle 80% of its filled states, over all its element's atoms, and its marks are the means around their 10% and 90% points. Its count includes its share of the bonds, so a formally empty shell has one too.", "Energies are from the Fermi level, and states are counted down to −12 eV. A shell may have gaps between its marks, so its centre is a mean and needn't be a level. Weight in a distant band can pull a mark far out, and the centre too.", "Densities of states are of both spins, and are converged to about 5%, except beside narrow peaks and in dips. Those at the Fermi level are averaged over about 0.1 eV, so beside a steep edge they take in its tail.", "These states are calculated without spin–orbit coupling, which would split Au 5d."], "caution": "Some of these results are doubtful; see the notes after them.", "structure": {"cell": {"a": 4.117, "b": 12.348, "c": 4.087}, "sites": [["Ag", "2a", 0, 0, 0], ["Ag", "4i", 0, 0.3333, 0], ["Ag", "4j", 0, 0.167, 0.5], ["Au", "2c", 0.5, 0, 0.5]], "relaxed_in": "r²SCAN", "starting_structure": "a calculated one from the Alexandria database"}, "values": {"filled_shells": {"Ag 4d": {"electrons_per_atom": 9.9, "centre_eV": -4.73, "lower_mark_eV": -6.2, "upper_mark_eV": -3.3}, "Au 5d": {"electrons_per_atom": 9.8, "centre_eV": -4.32, "lower_mark_eV": -6.2, "upper_mark_eV": -2.9}}, "states_at_the_fermi_level_per_eV_per_atom": 0.24, "mean_states_per_eV_per_atom_in_ranges_from_the_fermi_level": {"−1.5 to 0 eV": 0.24, "−0.3 to 0 eV": 0.26, "0 to 0.3 eV": 0.26, "0 to 1.5 eV": 0.25}, "shares_at_the_fermi_level_percent": {"Ag 4d": 13, "Au 5d": 4, "the rest": 83}, "states_at_the_fermi_level_per_eV_per_atom_of_its_element": {"Ag 4d": 0.038, "Au 5d": 0.059}}, "ground_state": {"method": "r²SCAN", "program": "our DFT code", "energy_above_hull_meV_per_atom": 3, "magnetic_order": "none"}, "notes_on_the_results": {"notes": ["Within 1.5 eV of the Fermi level the density of states, per eV and atom and averaged over about 0.1 eV, is highest (0.27) at −0.05 eV. Within 1.5 eV of the Fermi level it is lowest (0.21) at −0.50 eV.", "The rest of the states lies in shells that aren't named, such as most elements' outer s, or in no orbital, as between the atoms. At the Fermi level it is so large that the named shells are a poor description. Most metals' empty p shells aren't projected on, so their neighbours' counts and shares take in part of that weight."]}, "run_times": {"this_property": ["Our DFT code, r²SCAN single point with density of states (6 atoms, 9×9×9 k-mesh, 4,624-point k-mesh for the density of states): 17 s on 16 vCPUs (AMD EPYC)."]}}